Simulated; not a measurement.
{"formula": "LaIr2Ge2", "space_group": "P4/nmm", "property": "optical response and colour of a metal", "method": {"name": "r²SCAN", "program": "dft", "known_error": "In our tests on 21 metals, its reflectance near 633 nm missed the measured one by 4 percentage points in the median, but by 19 to 28 in copper, TiN and AuAl₂, and in an earlier test by 38 in VN."}, "notes": ["The spectrum is that of independent particles, without local fields or spin–orbit coupling. The free electrons' damping isn't calculated, but taken as 0.1 eV. The transitions between bands are smeared by 0.1 eV, and their lifetimes, which would smooth peaks and dips, are left out.", "A reflectance is a flat surface's at normal incidence, and the colour is that of its mirror reflection in daylight. They and ε are means over polarisations. The film is free-standing and has that mean ε, and the sunlight is AM1.5G. The sphere is far smaller than the wavelength, and a value for a range is a mean over photon energy.", "r²SCAN misplaces the f levels of La, so the transitions from or to them are unreliable.", "The lowest plasmon is taken as the first energy at which ε₁ rises through zero with an ε₂ under 2, or under 5 if that zero is sharp. The strongest peak of energy loss can lie far higher. Over 8 eV ε₁ often grazes zero, so the plasmon can be many eV wide, and another zero could have counted. Its energy hasn't been tested against measurement."], "structure": {"origin_choice": 2, "cell": {"a": 4.292, "c": 10.151}, "sites": [["La", "2c", 0.25, 0.25, 0.2562], ["Ir", "2a", 0.75, 0.25, 0], ["Ir", "2c", 0.25, 0.25, 0.6266], ["Ge", "2b", 0.75, 0.25, 0.5], ["Ge", "2c", 0.25, 0.25, 0.8706]], "relaxed_in": "r²SCAN", "starting_structure": "a calculated one from the Materials Project"}, "values": {"unscreened_plasma_energy_of_free_electrons_eV": 3.82, "least_unscreened_plasma_energy_over_polarisations_eV": 1.99, "polarisation_of_plasmon_and_onset": "across c", "lowest_plasmon_eV": 16.28, "interband_onset_eV": null, "reflectance_percent": {"450 nm": 43, "550 nm": 49, "633 nm": 51, "650 nm": 51}, "permittivity_at_633_nm": {"ε1": 0.8, "ε2": 17}, "interband_ε2": {"0.5 eV": 35, "0.75 eV": 26, "1 eV": 42, "1.25 eV": 31, "1.5 eV": 26, "2 eV": 17, "3 eV": 13, "5 eV": 10}, "colour_CIELAB": {"L*": 75, "a*": 1, "b*": 6, "C*": 7}, "sunlight_absorbed_by_an_opaque_piece_percent": 45, "daylight_through_a_10_nm_film_percent": 29, "width_of_hyperbolic_range_eV": 0.0, "absorption_of_a_small_sphere_in_water_um2_per_um3": {"400 to 700 nm": 17, "700 to 1350 nm": 5.5}, "mean_interband_ε2_from_800_to_2500_nm": 32}, "ground_state": {"method": "r²SCAN", "program": "dft", "energy_above_hull_meV_per_atom": 0, "magnetic_order": "none"}, "notes_on_the_results": {"notes": ["The free electrons' plasma energy is 3.82 eV (4.5 across c and 2.0 along c). The plasmon is given for light polarised across c, where the crystal conducts best. That polarisation's ε₁ first rises through zero at 0.93 eV, but with an ε₂ of 25 that is too damped to count as a plasmon. The lowest zero that is sharp, or has little loss, is the plasmon at 16.28 eV.", "Up to 8 eV, the mean ε₂ of the transitions between bands has a local peak of 44 at 1.0 eV. For light polarised across c, the ε₂ of the transitions between bands is already over 1 at 0.3 eV, the lowest energy that is looked at, so no onset is given. A clear window, in which it stays under 1 just above the plasmon, is looked for only where the plasmon lies under 5 eV.", "At 633 nm, by axis, ε is 2.8 + 19i across c and −3.3 + 14i along c. Depending on the polarisation, it reflects 51% across c and 53% along c, a contrast of 2 points.", "The absorption of a small sphere of it in water has no strong, clear peak between 0.5 and 5 eV, but rises to 40 μm² per μm³ by 5 eV. The sphere's plasmon needs ε₁ near −3.5 and a small ε₂.", "From 5.17 eV to 5.80 eV, ε₁ is negative for one polarisation and positive for another, and that is the widest of several such stretches. But to count as hyperbolic it has to be larger in size than ε₂ in both, and no such range is 0.05 eV wide. Within that stretch it comes nearest at 5.60 eV, where ε is 2.0 + 7.8i across c and −0.82 + 8.9i along c."]}, "run_times": {"this_property": ["r²SCAN single point with independent-particle optics (10 atoms, 294 k-points, 99 empty bands): 27 min on 4 vCPUs (AMD EPYC)."]}}